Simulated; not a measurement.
{"formula": "SrPt4B4", "space_group": "I4/m", "property": "optical response and colour of a metal", "method": {"name": "r²SCAN", "program": "dft", "known_error": "In our tests on 21 metals, its reflectance near 633 nm missed the measured one by 4 percentage points in the median, but by 19 to 28 in copper, TiN and AuAl₂, and in an earlier test by 38 in VN."}, "notes": ["The spectrum is that of independent particles, without local fields or spin–orbit coupling. The free electrons' damping isn't calculated, but taken as 0.1 eV. The transitions between bands are smeared by 0.1 eV, and their lifetimes, which would smooth peaks and dips, are left out.", "A reflectance is a flat surface's at normal incidence, and the colour is that of its mirror reflection in daylight. They and ε are means over polarisations. The film is free-standing and has that mean ε, and the sunlight is AM1.5G. The sphere is far smaller than the wavelength, and a value for a range is a mean over photon energy.", "The lowest plasmon is taken as the first energy at which ε₁ rises through zero with an ε₂ under 2, or under 5 if that zero is sharp. The strongest peak of energy loss can lie far higher. Over 8 eV ε₁ often grazes zero, so the plasmon can be many eV wide, and another zero could have counted. Its energy hasn't been tested against measurement."], "structure": {"cell": {"a": 8.419, "c": 3.508}, "sites": [["Sr", "2a", 0, 0, 0], ["Pt", "8h", 0.1694, 0.4197, 0], ["B", "8h", 0.2273, 0.6753, 0]], "relaxed_in": "r²SCAN", "starting_structure": "a calculated one from the Alexandria database"}, "values": {"unscreened_plasma_energy_of_free_electrons_eV": 3.73, "least_unscreened_plasma_energy_over_polarisations_eV": 3.05, "polarisation_of_plasmon_and_onset": "along c", "lowest_plasmon_eV": 16.46, "interband_onset_eV": null, "reflectance_percent": {"450 nm": 48, "550 nm": 54, "633 nm": 52, "650 nm": 52}, "permittivity_at_633_nm": {"ε1": 2.8, "ε2": 20}, "interband_ε2": {"0.5 eV": 41, "0.75 eV": 43, "1 eV": 32, "1.25 eV": 29, "1.5 eV": 24, "2 eV": 20, "3 eV": 13, "5 eV": 6.1}, "colour_CIELAB": {"L*": 78, "a*": -2, "b*": 4, "C*": 4}, "sunlight_absorbed_by_an_opaque_piece_percent": 44, "daylight_through_a_10_nm_film_percent": 23, "width_of_hyperbolic_range_eV": 0.0, "absorption_of_a_small_sphere_in_water_um2_per_um3": {"400 to 700 nm": 15, "700 to 1350 nm": 5.2}, "mean_interband_ε2_from_800_to_2500_nm": 34}, "ground_state": {"method": "r²SCAN", "program": "dft", "energy_above_hull_meV_per_atom": 85, "magnetic_order": "none"}, "notes_on_the_results": {"notes": ["The free electrons' plasma energy is 3.73 eV (3.1 across c and 4.8 along c). The plasmon is given for light polarised along c, where the crystal conducts best. That polarisation's ε₁ first rises through zero at 4.47 eV, but with an ε₂ of 5.1 that is too damped to count as a plasmon. The lowest zero that is sharp, or has little loss, is the plasmon at 16.46 eV.", "For light polarised along c, the ε₂ of the transitions between bands is already over 1 at 0.3 eV, the lowest energy that is looked at, so no onset is given. A clear window, in which it stays under 1 just above the plasmon, is looked for only where the plasmon lies under 5 eV.", "At 633 nm, by axis, ε is 6.1 + 19i across c and −4.0 + 22i along c. Depending on the polarisation, it reflects 49% across c and 59% along c, a contrast of 10 points.", "Between 0.5 and 5 eV, a small sphere of it in water absorbs with its most prominent peak at 4.58 eV, where its cross-section for each volume is 64 μm² per μm³ and ε is −1.3 + 6.7i for the polarisation that absorbs most. The sphere's plasmon needs ε₁ near −3.5 and a small ε₂.", "From 0.58 eV to 3.51 eV, ε₁ is negative for one polarisation and positive for another, and that is the widest of several such stretches. But to count as hyperbolic it has to be larger in size than ε₂ in both, and no such range is 0.05 eV wide. Within that stretch it comes nearest at 1.56 eV, where ε is 6.7 + 19i across c and −12 + 33i along c."]}, "run_times": {"this_property": ["r²SCAN single point with independent-particle optics (9 atoms, 648 k-points, 112 bands, k·p interpolation between the k-points): 75 s on 4 vCPUs (AMD EPYC)."]}}